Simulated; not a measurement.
{"formula": "C16H15NO4S", "space_group": "P-1", "property": "band gap", "method": {"name": "HSE06, without phonons or spin–orbit coupling, but for the values that name the coupling", "program": "dft", "known_error": ""}, "notes": ["Coordinates of k are in the reciprocal axes of the conventional cell."], "values": {"band_gap_eV": 3.98, "gap_type": "direct", "valence_top_at": "zone-boundary point k = (0.5, 0.5, 0.5)", "conduction_bottom_at": "zone-boundary point k = (0.5, 0.5, 0.5)", "least_direct_gap_eV": 3.98, "band_gap_with_spin_orbit_eV": 3.98}, "structure": {"cell": {"a": 7.637, "b": 8.492, "c": 11.044, "alpha": 84.12, "beta": 81.85, "gamma": 81.21}, "sites": [["C", "2i", 0.0163, 0.4003, 0.2017], ["C", "2i", 0.0105, 0.8913, 0.3479], ["C", "2i", 0.0292, 0.5551, 0.1509], ["C", "2i", 0.0367, 0.7635, 0.4365], ["C", "2i", 0.1203, 0.3472, 0.8866], ["C", "2i", 0.1499, 0.9197, 0.2563], ["C", "2i", 0.1456, 0.6595, 0.7844], ["C", "2i", 0.2036, 0.6681, 0.4342], ["C", "2i", 0.2235, 0.061, 0.9018], ["C", "2i", 0.2616, 0.1838, 0.4644], ["C", "2i", 0.2815, 0.4104, 0.8781], ["C", "2i", 0.2933, 0.5658, 0.8269], ["C", "2i", 0.3162, 0.825, 0.2521], ["C", "2i", 0.3413, 0.6995, 0.3436], ["C", "2i", 0.3789, 0.0858, 0.8012], ["C", "2i", 0.4622, 0.86, 0.1517], ["H", "2i", -0.0125, 0.163, 0.9826], ["H", "2i", 0.1167, 0.0318, 0.6503], ["H", "2i", 0.134, 0.3263, 0.2303], ["H", "2i", 0.1547, 0.6029, 0.1419], ["H", "2i", 0.1292, 0.0184, 0.1867], ["H", "2i", 0.1575, 0.7796, 0.7441], ["H", "2i", 0.2204, 0.5695, 0.504], ["H", "2i", 0.2544, 0.0596, 0.4503], ["H", "2i", 0.3256, 0.188, 0.5464], ["H", "2i", 0.3289, 0.177, 0.7322], ["H", "2i", 0.3404, 0.2363, 0.3852], ["H", "2i", 0.4182, 0.6134, 0.8232], ["H", "2i", 0.4081, 0.954, 0.0868], ["H", "2i", 0.4699, 0.6244, 0.3434], ["H", "2i", 0.4778, 0.8644, 0.8075], ["O", "2i", 0.0899, 0.2778, 0.4724], ["O", "2i", 0.2048, 0.9245, 0.9469], ["O", "2i", 0.3977, 0.2366, 0.071], ["O", "2i", 0.4349, 0.9439, 0.7437], ["N", "2i", 0.1055, 0.1893, 0.933], ["S", "2i", 0.4703, 0.3087, 0.9469]], "relaxed_in": "r²SCAN+rVV10", "starting_structure": "a measured one from the Crystallography Open Database"}, "ground_state": {"method": "r²SCAN+rVV10", "program": "dft", "energy_above_hull_meV_per_atom": 233, "band_gap_eV": 3.17, "magnetic_order": "none"}, "notes_on_the_results": {"notes": ["Spin–orbit coupling doesn't change the gap in r²SCAN on this structure, and so is taken not to change HSE06's.", "The remaining notes are on the crystal's structure and ground state.", "Its volume ends 5% smaller than in the measured structure from which it began. The calculation leaves out thermal and zero-point expansion."]}, "run_times": {"this_property": ["HSE06 single point with band energies (74 atoms, 12 k-points, bands at 7 k-points): 72 s on 32 vCPUs (Intel Xeon).", "r²SCAN single point, 2 runs (74 atoms): 13 s (18 k-points) and 40 s (72 k-points) on 16 vCPUs (Intel Xeon).", "r²SCAN single point with band energies, 2 runs (74 atoms, 18 k-points): 19 s (bands at 66 k-points) and 49 s (bands at 47 k-points) on 16 vCPUs.", "r²SCAN+SOC single point with band energies (74 atoms, 18 k-points, with a search for the band edges over many further k-points): 79 s on 16 vCPUs (Intel Xeon).", "Together these used 92 vCPU-minutes.", "Of these, the runs added for a study of the band edges with spin–orbit coupling (methods run: r²SCAN, r²SCAN+SOC) used 53 vCPU-minutes.", "A calculation may also rest on runs that weren't added for it."]}}